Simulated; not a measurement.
{"material": "amorphous SiO₂/largely crystalline HfO₂ with an oxide layer of 75% Po and 25% Ga", "family": "dipole layers between amorphous silica and largely crystalline hafnia", "design": {"dopant": "Po", "codopant": "Ga", "share": 25}, "added_cations_1e14_per_cm2": {"Ga": 1.81, "Po": 5.44}, "method": "Learned potentials made this structure. NEP89 quenched the two films, and PET-MAD relaxed them, and then, with every mass set to 25 u, melted the middle of the stack at 5000 K, held it at 3200 K for 4.5 ps, cooled it to 1400 K in 9 ps and then to 100 K, and relaxed it. r²SCAN at 500 eV (PAW, Γ point, dipole correction) then relaxed it for up to 12 steps, towards 0.12 eV/Å. Atoms tagged 0 stayed where the potentials put them, and those tagged 2 moved as one body. The undoped stacks' and crystalline oxides' values were calculated beforehand in the DFT code, with the same PAW files. A threshold shift is the vacuum step of a blank, which is the same stack with a layer of HfO₂, less this stack's.", "check_against_measurements": "This method missed its check: for six elements, differences between mean shifts were 0.32 V off, where 0.25 was allowed and predicting no change gives 0.44. That supports a large change's direction, and not its size. The other quantities are unchecked. No measured shift was compared for Ga. No measured shift was compared for Po.", "limits": "There is no silicon channel, gate metal or fixed charge, and the layer was put at the interface by hand. The potentials have no explicit long-range electrostatics. PET-MAD's energies favour large dipoles more than r²SCAN's do, so it probably exaggerates differences between layers. The slab's free faces can set its gap. The melt's height is fixed by an assumed volume for each oxide, which the added thickness mostly repeats.", "note": "This is one small glass. Its step scatters from glass to glass by 0.6 to 1.2 V, depending on the layer, so only the mean of many is a prediction. A state's shares are as the DFT code divides it among the atoms, and another division would give other shares.", "zero_of_the_shifts": "The blank only adds HfO₂ to HfO₂, which should shift nothing, yet its vacuum step lies 0.26 ± 0.05 V from that of the stack with no layer, for an unknown cause. So the zero of these shifts is unsure by about that much, and those from the blank were mostly more negative than the measured ones.", "threshold_shift_of_all_cells_V": {"mean": -0.705, "standard_error": 0.066, "cells": 123, "mean_from_the_stack_with_no_layer": -0.446}, "r2SCAN": {"vacuum_step_hafnia_less_silica_eV": -1.419, "slab_gap_eV": 2.901, "highest_filled_state_shares": {"O": 0.97, "Si": 0.02, "Hf": 0.0, "Ga": 0.0, "Po": 0.01}, "lowest_empty_state_shares": {"O": 0.47, "Si": 0.01, "Hf": 0.02, "Ga": 0.01, "Po": 0.49}, "threshold_shift_V": 0.05, "largest_force_left_eV_per_angstrom": 0.119, "dopants": {"Ga": {"effective_coordination_number": 4.35, "oxygen_bond_angstrom": 1.88, "share_of_its_oxygens_on_Si": 0.11, "share_of_its_oxygens_on_Hf": 0.78}, "Po": {"effective_coordination_number": 3.7, "oxygen_bond_angstrom": 2.082, "share_of_its_oxygens_on_Si": 0.62, "share_of_its_oxygens_on_Hf": 0.29}}, "Si_O_Si_bridges": 39, "oxygens_on_one_Si": 18, "O_O_bonds": 0}, "structure_from_the_learned_potentials": {"cell_angstrom": [10.5, 10.5, 29.0], "elements": "O O Si O O O O Si Si O O Si O O O Si O O Si Si Si O O Si O O O Si O O Si Si O O O O O Si Si O O O Si Si O O Si O O Si O O O O O O O O O Si O Si Si O O O O Si Si O O Si Hf O O O Hf Hf O O O Hf O Hf O Hf Hf O O Hf Hf O O O O Hf O O O O Hf Hf O Hf Hf O O O O O O O O O Hf Hf Hf Hf O O O O O Hf O O Hf O O O O Hf O O O Hf Hf O O O Hf O O O Ga Po Po O O O O O O O Po O O Po O O O Po O Ga Po O O", "tags": "10001011101011000110110111110011001110110101000100010101111001010000100011221212111121222222212221121212211211221112122212211111111212221122122111111111111111111111111", "positions_angstrom": [[6.505, 2.885, 12.557], [0.514, 7.755, 7.872], [7.578, 5.099, 5.91], [5.448, 2.96, 7.264], [7.444, 9.529, 10.256], [6.96, 9.418, 5.693], [7.969, 4.821, 11.332], [8.22, 3.596, 16.491], [3.471, 0.034, 9.271], [1.35, 4.02, 5.326], [0.805, 8.699, 13.056], [0.034, 3.964, 6.31], [10.309, 10.432, 11.16], [5.409, 7.538, 14.38], [3.249, 5.728, 5.556], [6.077, 6.374, 8.164], [7.47, 6.648, 5.336], [9.756, 6.142, 9.522], [10.057, 1.194, 10.029], [3.808, 7.034, 6.32], [5.328, 6.486, 11.067], [1.282, 5.653, 16.437], [5.039, 7.69, 5.491], [5.897, 1.464, 12.133], [10.456, 5.165, 11.802], [6.025, 1.207, 10.534], [4.269, 1.454, 12.561], [4.117, 8.515, 14.446], [6.71, 7.757, 7.597], [0.316, 5.029, 7.502], [6.277, 10.422, 9.542], [3.226, 0.192, 12.35], [4.504, 6.445, 7.694], [2.979, 3.756, 7.397], [7.289, 9.775, 15.831], [2.946, 0.025, 10.792], [7.12, 5.04, 13.953], [4.164, 3.02, 8.221], [9.2, 5.856, 11.027], [9.776, 0.269, 13.776], [4.05, 3.232, 5.073], [1.945, 5.84, 9.207], [5.555, 2.891, 5.658], [0.383, 10.211, 12.696], [9.461, 0.794, 8.504], [3.743, 1.508, 8.63], [9.966, 0.881, 6.975], [4.851, 9.672, 9.357], [0.534, 10.145, 6.662], [2.902, 4.169, 5.806], [2.411, 9.718, 8.401], [6.232, 6.299, 9.738], [6.595, 4.036, 5.146], [6.518, 0.264, 13.019], [0.008, 2.388, 6.698], [8.795, 7.279, 11.676], [7.451, 5.024, 16.418], [2.381, 4.128, 11.246], [3.768, 6.427, 10.715], [0.559, 6.25, 8.513], [9.084, 4.483, 5.744], [6.868, 4.472, 12.478], [1.488, 8.949, 7.316], [4.212, 4.091, 9.465], [8.576, 0.774, 6.164], [6.12, 1.372, 5.483], [6.996, 5.216, 7.446], [7.029, 0.372, 6.419], [3.048, 5.082, 10.124], [2.605, 8.134, 6.43], [6.599, 0.377, 8.043], [6.583, 7.89, 5.973], [1.527, 9.08, 18.382], [2.843, 0.296, 18.261], [6.502, 5.564, 23.919], [1.583, 0.316, 22.113], [4.362, 3.857, 19.797], [2.694, 9.063, 22.394], [2.888, 7.54, 14.796], [9.36, 3.814, 21.914], [5.842, 3.775, 18.398], [1.726, 2.084, 18.521], [2.87, 7.386, 18.267], [9.668, 3.815, 19.8], [4.06, 2.066, 23.883], [1.641, 5.642, 18.471], [0.108, 0.312, 23.5], [4.113, 0.317, 21.919], [9.308, 2.066, 23.874], [2.697, 2.066, 22.403], [7.944, 5.563, 22.391], [9.307, 5.568, 23.87], [6.504, 9.059, 23.919], [2.955, 2.027, 20.216], [1.251, 2.064, 23.927], [5.359, 0.31, 23.504], [4.11, 3.813, 21.919], [8.051, 0.181, 18.406], [1.966, 2.525, 16.327], [6.829, 3.811, 22.112], [4.244, 0.282, 19.681], [5.357, 7.311, 23.497], [8.394, 3.659, 18.174], [5.358, 3.812, 23.504], [7.946, 2.063, 22.396], [5.448, 5.757, 19.87], [2.955, 5.625, 20.26], [1.58, 3.814, 22.113], [0.342, 0.394, 18.106], [5.496, 5.211, 12.026], [9.358, 7.312, 21.907], [6.83, 0.312, 22.109], [8.221, 5.501, 20.167], [2.976, 9.094, 20.241], [5.814, 5.828, 15.327], [0.105, 3.814, 23.502], [4.178, 7.339, 19.768], [2.694, 5.565, 22.397], [1.25, 5.566, 23.921], [9.362, 0.317, 21.912], [7.29, 2.261, 16.462], [4.108, 7.311, 21.913], [6.503, 2.06, 23.923], [6.902, 2.032, 18.62], [5.446, 9.009, 19.415], [8.219, 2.09, 20.24], [9.604, 0.334, 19.79], [5.448, 1.917, 20.027], [4.343, 4.481, 15.287], [0.244, 5.537, 19.998], [0.473, 3.782, 18.119], [0.105, 7.313, 23.494], [8.256, 9.062, 20.347], [1.577, 7.314, 22.102], [4.06, 9.062, 23.869], [7.944, 9.062, 22.389], [6.88, 5.596, 18.402], [5.6, 6.529, 17.212], [6.828, 7.313, 22.102], [1.252, 9.06, 23.919], [9.532, 7.302, 19.79], [9.309, 9.064, 23.864], [4.058, 5.566, 23.874], [0.271, 2.077, 20.011], [7.173, 9.07, 18.807], [3.163, 2.976, 14.689], [5.804, 0.576, 15.697], [7.967, 7.443, 18.396], [5.772, 7.893, 11.735], [9.535, 3.424, 15.63], [0.981, 9.026, 16.196], [1.515, 3.966, 14.194], [3.798, 9.388, 13.095], [0.235, 9.12, 19.966], [0.586, 3.204, 11.741], [5.497, 0.72, 17.76], [0.35, 7.335, 18.276], [9.472, 10.108, 15.757], [9.224, 2.32, 10.863], [0.99, 2.023, 9.977], [4.349, 9.619, 15.641], [0.831, 7.446, 14.809], [9.259, 8.261, 15.073], [0.7, 3.976, 16.031], [7.515, 8.82, 12.186], [1.76, 0.652, 12.954], [2.961, 3.872, 18.409]]}, "structure_after_r2SCAN": {"cell_angstrom": [10.5, 10.5, 29.0], "elements": "O O Si O O O O Si Si O O Si O O O Si O O Si Si Si O O Si O O O Si O O Si Si O O O O O Si Si O O O Si Si O O Si O O Si O O O O O O O O O Si O Si Si O O O O Si Si O O Si Hf O O O Hf Hf O O O Hf O Hf O Hf Hf O O Hf Hf O O O O Hf O O O O Hf Hf O Hf Hf O O O O O O O O O Hf Hf Hf Hf O O O O O Hf O O Hf O O O O Hf O O O Hf Hf O O O Hf O O O Ga Po Po O O O O O O O Po O O Po O O O Po O Ga Po O O", "tags": "10001011101011000110110111110011001110110101000100010101111001010000100011221212111121222222212221121212211211221112122212211111111212221122122111111111111111111111111", "positions_angstrom": [[6.62, 2.96, 12.59], [0.514, 7.755, 7.872], [7.578, 5.099, 5.91], [5.448, 2.96, 7.264], [7.445, 9.537, 10.284], [6.96, 9.418, 5.693], [7.987, 4.88, 11.264], [8.627, 4.087, 16.119], [3.488, 0.035, 9.246], [1.35, 4.02, 5.326], [1.142, 8.831, 12.795], [0.034, 3.964, 6.31], [10.476, 10.497, 10.984], [5.966, 8.037, 14.258], [3.249, 5.728, 5.556], [6.077, 6.374, 8.164], [7.47, 6.648, 5.336], [9.749, 6.186, 9.503], [10.06, 1.286, 9.988], [3.808, 7.034, 6.32], [5.306, 6.477, 11.04], [1.737, 6.012, 16.119], [5.039, 7.69, 5.491], [6.016, 1.561, 12.062], [10.478, 5.194, 11.767], [6.122, 1.278, 10.478], [4.386, 1.618, 12.446], [4.533, 8.86, 14.331], [6.71, 7.757, 7.597], [0.316, 5.029, 7.502], [6.311, 10.436, 9.544], [3.32, 0.378, 12.277], [4.504, 6.445, 7.694], [2.979, 3.756, 7.397], [7.714, 10.037, 15.615], [2.954, 0.126, 10.753], [7.214, 5.25, 13.84], [4.164, 3.02, 8.221], [9.229, 5.911, 11.01], [9.908, 0.246, 13.559], [4.05, 3.232, 5.073], [1.926, 5.815, 9.223], [5.555, 2.891, 5.658], [0.577, 10.288, 12.49], [9.461, 0.794, 8.504], [3.743, 1.508, 8.63], [9.966, 0.881, 6.975], [4.873, 9.694, 9.398], [0.534, 10.145, 6.662], [2.902, 4.169, 5.806], [2.411, 9.718, 8.401], [6.226, 6.278, 9.734], [6.595, 4.036, 5.146], [6.626, 0.359, 12.957], [0.008, 2.388, 6.698], [8.832, 7.32, 11.699], [7.857, 5.533, 16.162], [2.433, 4.108, 11.258], [3.748, 6.419, 10.711], [0.559, 6.25, 8.513], [9.084, 4.483, 5.744], [6.919, 4.558, 12.435], [1.488, 8.949, 7.316], [4.228, 4.092, 9.458], [8.576, 0.774, 6.164], [6.12, 1.372, 5.483], [6.996, 5.216, 7.446], [7.029, 0.372, 6.419], [3.049, 5.066, 10.114], [2.605, 8.134, 6.43], [6.599, 0.377, 8.043], [6.583, 7.89, 5.973], [2.151, 9.456, 18.031], [3.434, 0.679, 17.886], [7.136, 5.952, 23.522], [2.217, 0.704, 21.716], [4.916, 4.222, 19.428], [3.328, 9.451, 21.997], [3.485, 7.707, 14.714], [9.994, 4.203, 21.517], [6.388, 4.178, 18.046], [2.322, 2.44, 18.123], [3.422, 7.75, 17.868], [10.26, 4.172, 19.407], [4.694, 2.454, 23.486], [2.236, 6.024, 18.129], [0.741, 0.701, 23.103], [4.747, 0.705, 21.522], [9.942, 2.454, 23.477], [3.331, 2.454, 22.006], [8.578, 5.952, 21.994], [9.941, 5.957, 23.473], [7.137, 9.447, 23.522], [3.574, 2.416, 19.807], [1.885, 2.452, 23.53], [5.992, 0.699, 23.106], [4.744, 4.201, 21.522], [8.643, 0.582, 18.012], [2.493, 2.872, 15.897], [7.463, 4.2, 21.715], [4.851, 0.666, 19.311], [5.991, 7.699, 23.1], [8.921, 4.109, 17.791], [5.992, 4.2, 23.107], [8.58, 2.451, 21.999], [6.077, 6.084, 19.673], [3.573, 6.013, 19.836], [2.214, 4.202, 21.716], [0.923, 0.763, 17.714], [5.481, 5.189, 12.004], [9.991, 7.701, 21.51], [7.464, 0.701, 21.712], [8.848, 5.886, 19.806], [3.606, 9.447, 19.816], [6.134, 6.288, 15.286], [0.739, 4.202, 23.105], [4.842, 7.688, 19.287], [3.328, 5.954, 22.0], [1.883, 5.955, 23.524], [9.995, 0.706, 21.515], [7.738, 2.73, 16.087], [4.742, 7.7, 21.516], [7.136, 2.448, 23.526], [7.468, 2.435, 18.261], [6.067, 9.406, 19.074], [8.846, 2.492, 19.825], [10.217, 0.723, 19.401], [6.07, 2.31, 19.687], [4.625, 5.018, 15.235], [0.845, 5.894, 19.604], [1.003, 4.105, 17.7], [0.739, 7.702, 23.097], [8.882, 9.472, 19.94], [2.21, 7.702, 21.705], [4.694, 9.45, 23.472], [8.578, 9.451, 21.992], [7.47, 5.972, 18.217], [5.995, 6.995, 17.212], [7.462, 7.701, 21.704], [1.886, 9.449, 23.522], [10.14, 7.705, 19.411], [9.943, 9.453, 23.467], [4.692, 5.955, 23.477], [0.897, 2.461, 19.629], [7.762, 9.47, 18.424], [3.608, 3.575, 14.312], [6.284, 0.887, 15.414], [8.535, 7.82, 18.057], [5.771, 7.871, 11.699], [9.926, 3.994, 15.213], [1.542, 9.345, 15.828], [1.894, 4.448, 13.921], [3.995, 9.608, 12.986], [0.857, 9.515, 19.597], [0.599, 3.256, 11.724], [6.059, 1.1, 17.459], [0.921, 7.732, 17.901], [9.906, 10.185, 15.556], [9.201, 2.288, 10.938], [0.923, 2.24, 9.895], [4.756, 10.026, 15.454], [1.375, 7.635, 14.618], [9.74, 8.291, 15.061], [1.128, 4.31, 15.748], [7.493, 8.796, 12.192], [1.854, 0.845, 12.857], [3.5, 4.245, 18.022]]}, "run_times": ["melt and quench of 2 cells with the learned potential PET-MAD, 64 runs (167 atoms): 2,151 to 11,276 s each on 4 vCPUs (AMD EPYC, Intel Xeon).", "r²SCAN relaxation, 127 runs (167 atoms): 520 to 3,984 s each on 16 vCPUs (AMD EPYC, Intel Xeon).", "HSE06 single point, 4 runs (167 atoms): 663 to 1,108 s each on 16 vCPUs (AMD EPYC, Intel Xeon)."]}